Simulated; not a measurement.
{"formula": "Ag2CdO4", "space_group": "I4_1/a", "property": "point defect", "of": {"defect": "Li on Cd's site"}, "method": {"name": "r²SCAN supercell at one k-point, searched from several starting structures in PBEsol, corrected for its size, and set against HSE06's band edges", "program": "VASP 6.6.1, with our DFT code for the band edges and the permittivity, and pydefect 0.10.1 for the correction", "known_error": "Twenty-four acceptors' levels were 0.26 eV from measured ones on average, and mostly too deep; formation energies were 0.5 eV off for Schottky and Frenkel pairs, nearly all in halides, and a like calculation of neutral oxygen vacancies was 0.8 eV off."}, "notes": ["Charges from +3 to −1 were calculated, in a supercell of 70 atoms whose images lie 10.0 Å apart. There, at one mean-value k-point, away from Γ, VASP relaxed 17 defect structures with PBEsol, and then, with r²SCAN, the best at each charge that the defect held. A relaxation stops, often at its first step in the second functional, once it is predicted to gain under 4 meV more in the first or 8 meV in the second, and that gain is counted. One that runs out of steps may have up to 50 meV left. The size correction (after Kumagai and Oba) uses a static permittivity of 11.9 to 16.8 by axis.", "The remaining notes are on the crystal's structure and ground state.", "The gap of an oxide of Zn, Cd, In or tetravalent Sn in r²SCAN is often half the real one."], "caution": "Some of these results are doubtful; see the notes after them.", "structure": {"origin_choice": 2, "cell": {"a": 5.874, "c": 10.033}, "sites": [["Ag", "8c", 0, 0, 0], ["Cd", "4b", 0, 0.25, 0.625], ["O", "16f", 0.1541, 0.0503, 0.8245]], "relaxed_in": "r²SCAN", "starting_structure": "a guess, made by putting other elements into another crystal's structure, and relaxing or resizing it with learned potentials"}, "values": {"host_band_gap_eV": 2.15, "stable_charges": [1, -1], "transition_levels": [{"charges": "+1/-1", "above_valence_band_eV": 0.65, "below_conduction_band_eV": 1.5}], "formation_energy_with_fermi_level_at_valence_band_top_eV": {"+1": 1.71, "-1": 3.02}, "formation_energy_with_fermi_level_in_mid_gap_eV": 1.94, "growth_for_these_energies": {"chemical_potentials_from_elements_at_0_K_eV": {"Li": -3.2, "Cd": -2.38}, "in_equilibrium_with": ["solid AgO from the Materials Project", "solid CdO from the Materials Project", "solid LiAg₃O₂ from the Materials Project"]}}, "ground_state": {"method": "r²SCAN", "program": "our DFT code", "energy_above_hull_meV_per_atom": 0, "magnetic_order": "none"}, "notes_on_the_results": {"notes": ["Aligned by the mean electrostatic potential, HSE06's valence-band top lies 0.87 eV below r²SCAN's, and its conduction-band bottom 0.21 eV above r²SCAN's, whose gap is 1.08 eV with the supercell's settings. Unless it is said below, a deep level stays put while those edges move, so its depth changes by that edge's shift.", "The level (+1/−1) takes more than one electron at once (negative U), and there the charge 0 lies 0.34 eV higher with its hole self-trapped (and its self-interaction taken out).", "At a charge of −1, it has 7 O at 2.26 to 2.68 Å, where Cd had 8 O at 2.40 to 2.49 Å (of which 1 O is now 2.78 Å away), and lies 0.3 Å off the site. At a charge of +1, it has 6 O at 2.02 to 2.58 Å, where Cd had 8 O at 2.40 to 2.49 Å (of which 2 O are now 2.85 Å away), and lies 0.5 Å off the site, and one O atom has moved 1.0 Å towards the defect's site, and two O have formed a bond of 1.46 Å.", "By these energies the crystal can't form from O₂ at 1000 K and 1 bar (−1.10 eV for O), so the growth that needs the least of that gas is taken, whether or not it is the best.", "The following capture's numbers are only for information, and aren't settled, since one of its two states is never stable. At a charge of 0 the defect can capture an electron from the conduction-band bottom, which frees 1.84 eV. The atoms then move, by 1.9 amu^½ Å in mass-weighted distance, and give 0.15 eV to phonons, so the emission peaks at 1.68 eV. Of that relaxation, 0.06 eV is the correction for the cell's size, mostly for the ions' polarisation beyond it. The motion and its forces are only those within the cell. By the forces that set off that motion, the phonons' mean energy is 40 meV, and so the Huang–Rhys factor is 3.8. That makes the band 0.18 eV wide at half its height in the cold, and 0.23 eV at 300 K. The two states' parabolas cross 4.6 eV up, which is the classical barrier to capture without light. Any error in HSE06's gap passes into these energies. This capture is at the level (0/−1), 0.31 eV above the valence-band top and 1.84 eV below the conduction-band bottom. That isn't among the levels above, since the state at a charge of 0 misses being stable by 0.34 eV where it comes nearest. In that state the hole traps itself. 34% of its orbital is on one O, with 22% in all on three more O and 7% on one Ag nearby. The first O's 2 bonds to Ag, of 1.99 Å, shorten by 0.02 Å, its bond to Li, of 2.30 Å, lengthens by 0.40 Å, and its bond to Cd, of 2.47 Å, lengthens by 0.13 Å.", "With the Fermi level at the valence-band top, the formation energy is 2.71 eV at a charge of 0. By these runs that charge is never stable.", "The level (+1/−1) lies inside r²SCAN's own valence band, and would leave the gap if it moved with that edge to HSE06's. This Li has no valence electron left to give once the defect's charge is −1, so at +1 the further holes are on the host's atoms. Only the nearest neighbours are listed, so longer bonds may be left out."]}, "run_times": {"this_property": ["Our DFT code, r²SCAN single point (14 atoms, 4×4×4 k-mesh): 5 s on 4 vCPUs (AMD EPYC).", "Our DFT code, HSE06 single point with band energies (14 atoms, 5×5×5 k-mesh, bands at 2 k-points): 81 s on 16 vCPUs (AMD EPYC).", "Our DFT code, r²SCAN single point with band energies (14 atoms, 5×5×5 k-mesh, bands at 4 k-points): 9 s on 4 vCPUs (AMD EPYC).", "Our DFT code, r²SCAN DFPT Γ-point phonons, permittivity and Born charges with their ground state (14 atoms, 128 k-points, further k-points of its own for the field's response): 59 s on 16 vCPUs (AMD EPYC).", "pydefect, finite-size charge corrections, 27 runs: 2 to 4 s each on 4 vCPUs, summing to 65 s.", "Its runs, timed or not, include those on the perfect crystal, and any on an element, but not those behind its hull of competing phases."]}}